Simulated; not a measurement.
{"formula": "AlPO4", "space_group": "P2_1", "property": "Raman spectrum", "method": {"name": "harmonic modes at Γ, from force constants, Born charges and Raman tensors by perturbation theory in r²SCAN, with Placzek's formula for a powder's areas at 532 nm and 300 K, off resonance", "program": "The DFT code, with our own scripts for the modes, their symmetries and their areas", "known_error": "In our tests on 40 insulators, half of 110 measured Raman lines were met within 1.4%, and nine in ten within 7%; the line of largest area was the one that is measured strongest in 8 of 10 crystals (whose spectra we took from memory), and no efficiency was set against a measured one."}, "notes": ["Strongest means of largest area. Widths aren't calculated, and a narrow line may stand taller.", "Only a few kinds of bond are examined in naming a mode's motion, so it may also stretch others.", "Stability away from Γ wasn't calculated.", "The remaining notes are on the crystal's structure and ground state.", "A real form can lie above another if it is made at high pressure or temperature. DFT can also misrank two forms, as r²SCAN puts rutile above anatase, and hcp Co above bcc.", "The gap in r²SCAN is typically 20 to 30% too narrow, by our tests."], "caution": "The crystal's structure or ground state is in some doubt; see the notes after the results.", "structure": {"cell": {"a": 5.091, "b": 8.316, "c": 4.984, "beta": 119.2}, "sites": [["Al", "2a", 0.1709, 0, 0.4251], ["P", "2a", 0.1738, 0.3741, 0.247], ["O", "2a", -0.0557, 0.3855, 0.9057], ["O", "2a", 0.0805, 0.482, 0.4346], ["O", "2a", 0.1923, 0.2005, 0.3494], ["O", "2a", 0.52, 0.9296, 0.7043]], "relaxed_in": "r²SCAN", "starting_structure": "a measured one from the Crystallography Open Database"}, "values": {"lines_allowed_by_symmetry": 33, "strongest_line_cm-1": 261, "strongest_line_percent_of_area": 29, "strongest_line_efficiency_1e-9_per_cm_per_sr": 17, "total_efficiency_1e-9_per_cm_per_sr": 57, "lines": [{"frequency_cm-1": 45, "symmetry": "A", "area_percent_of_strongest": null, "kinetic_energy_and_motion": "O 62%, P 20%, Al 18%; shifts PO₄ groups"}, {"frequency_cm-1": 51, "symmetry": "B", "area_percent_of_strongest": 1, "kinetic_energy_and_motion": "O 99%; turns PO₄ groups"}, {"frequency_cm-1": 80, "symmetry": "A", "area_percent_of_strongest": 27, "kinetic_energy_and_motion": "O 71%, P 16%"}, {"frequency_cm-1": 111, "symmetry": "B", "area_percent_of_strongest": 4, "kinetic_energy_and_motion": "O 97%; turns PO₄ groups"}, {"frequency_cm-1": 170, "symmetry": "A", "area_percent_of_strongest": 21, "kinetic_energy_and_motion": "O 84%; turns PO₄ groups"}, {"frequency_cm-1": 202, "symmetry": "B", "area_percent_of_strongest": "<1", "kinetic_energy_and_motion": "O 84%; turns PO₄ groups"}, {"frequency_cm-1": 210, "symmetry": "A", "area_percent_of_strongest": 31, "kinetic_energy_and_motion": "O 84%; turns PO₄ groups"}, {"frequency_cm-1": 261, "symmetry": "A", "area_percent_of_strongest": 100, "kinetic_energy_and_motion": "O 96%; turns PO₄ groups"}, {"frequency_cm-1": 309, "symmetry": "B", "area_percent_of_strongest": "<1", "kinetic_energy_and_motion": "O 80%, P 17%; shifts PO₄ groups"}, {"frequency_cm-1": 356, "symmetry": "A", "area_percent_of_strongest": 21, "kinetic_energy_and_motion": "O 82%, Al 18%; bends PO₄ groups"}, {"frequency_cm-1": 391, "symmetry": "B", "area_percent_of_strongest": 5, "kinetic_energy_and_motion": "O 99%; bends PO₄ groups"}, {"frequency_cm-1": 393, "symmetry": "A", "area_percent_of_strongest": 20, "kinetic_energy_and_motion": "O 86%; bends PO₄ groups"}, {"frequency_cm-1": 406, "symmetry": "B", "area_percent_of_strongest": 3, "kinetic_energy_and_motion": "O 70%, Al 30%; bends PO₄ groups"}, {"frequency_cm-1": 431, "symmetry": "A", "area_percent_of_strongest": 14, "kinetic_energy_and_motion": "O 59%, Al 35%"}, {"frequency_cm-1": 432, "symmetry": "B", "area_percent_of_strongest": 6, "kinetic_energy_and_motion": "Al 46%, O 42%"}, {"frequency_cm-1": 458, "symmetry": "A", "area_percent_of_strongest": 6, "kinetic_energy_and_motion": "O 57%, Al 34%; bends PO₄ groups"}, {"frequency_cm-1": 472, "symmetry": "A", "area_percent_of_strongest": 6, "kinetic_energy_and_motion": "O 75%, Al 15%; bends PO₄ groups"}, {"frequency_cm-1": 473, "symmetry": "B", "area_percent_of_strongest": 2, "kinetic_energy_and_motion": "O 80%; bends PO₄ groups"}, {"frequency_cm-1": 486, "symmetry": "B", "area_percent_of_strongest": "<1", "kinetic_energy_and_motion": "Al 47%, O 46%"}, {"frequency_cm-1": 660, "symmetry": "B", "area_percent_of_strongest": "<1", "kinetic_energy_and_motion": "P 39%, O 31%, Al 30%; bends PO₄ groups"}, {"frequency_cm-1": 696, "symmetry": "A", "area_percent_of_strongest": 1, "kinetic_energy_and_motion": "Al 40%, P 39%, O 21%; stretches Al–O"}, {"frequency_cm-1": 713, "symmetry": "B", "area_percent_of_strongest": "<1", "kinetic_energy_and_motion": "Al 37%, P 32%, O 31%; stretches Al–O"}, {"frequency_cm-1": 713, "symmetry": "A", "area_percent_of_strongest": "<1", "kinetic_energy_and_motion": "Al 37%, P 32%, O 31%; stretches Al–O"}, {"frequency_cm-1": 726, "symmetry": "A", "area_percent_of_strongest": "<1", "kinetic_energy_and_motion": "P 34%, Al 34%, O 32%; stretches Al–O"}, {"frequency_cm-1": 745, "symmetry": "B", "area_percent_of_strongest": "<1", "kinetic_energy_and_motion": "O 40%, Al 32%, P 28%; bends PO₄ groups"}, {"frequency_cm-1": 1104, "symmetry": "A", "area_percent_of_strongest": 7, "kinetic_energy_and_motion": "O 71%, P 28%; stretches P–O antisymmetrically"}, {"frequency_cm-1": 1107, "symmetry": "B", "area_percent_of_strongest": 6, "kinetic_energy_and_motion": "O 68%, P 31%; stretches P–O antisymmetrically"}, {"frequency_cm-1": 1111, "symmetry": "A", "area_percent_of_strongest": 13, "kinetic_energy_and_motion": "O 72%, P 27%; stretches P–O antisymmetrically"}, {"frequency_cm-1": 1114, "symmetry": "A", "area_percent_of_strongest": 19, "kinetic_energy_and_motion": "O 80%, P 19%; stretches P–O"}, {"frequency_cm-1": 1115, "symmetry": "B", "area_percent_of_strongest": 6, "kinetic_energy_and_motion": "O 68%, P 31%; stretches P–O antisymmetrically"}, {"frequency_cm-1": 1151, "symmetry": "B", "area_percent_of_strongest": 2, "kinetic_energy_and_motion": "O 91%; stretches P–O symmetrically"}, {"frequency_cm-1": 1164, "symmetry": "A", "area_percent_of_strongest": 16, "kinetic_energy_and_motion": "O 85%; stretches P–O"}, {"frequency_cm-1": 1264, "symmetry": "B", "area_percent_of_strongest": 2, "kinetic_energy_and_motion": "O 71%, P 28%; stretches P–O antisymmetrically"}], "optical_modes_by_where_symmetry_allows_them": {"Raman and infrared": "17A + 16B"}, "mean_electronic_permittivity": 2.09}, "measured": ["Measured on AlPO4 (P3221): electronic permittivity 2.35 (along c, optical value quoted from Weber's handbook).", "Measured on AlPO4 (P3221): electronic permittivity 2.32 (in the basal plane, optical value quoted from Weber's handbook)."], "ground_state": {"method": "r²SCAN", "program": "dft", "energy_above_hull_meV_per_atom": 10, "magnetic_order": "none"}, "notes_on_the_results": {"notes": ["Its lines under 50 cm⁻¹ aren't counted among the strongest, in the shares or in the efficiencies. They lie close to the laser's own line, and their areas go nearly as the inverse square of an unsure frequency. As calculated, and in percent of the strongest line above 50 cm⁻¹, the area is 21 at 45 cm⁻¹.", "In the vibration at 261 cm⁻¹, with the largest move of an atom taken as 0.1 Å, the first-order changes of length include +0.01 to +0.02 Å for Al–O (1.72 to 1.74 Å long).", "For the three strongest lines above 50 cm⁻¹, the sites with at least 15% of the kinetic energy are: O3 (58%) and O4 (19%) in the A line at 261 cm⁻¹; O1 (24%), O4 (24%) and O3 (23%) in the A line at 210 cm⁻¹; O1 (33%), O2 (33%) and P (16%) in the A line at 80 cm⁻¹. An element's sites are numbered in the structure's order.", "Polar modes are given at their transverse frequencies, with only the Raman area that is scattered within about 15 cm⁻¹ of those. Their longitudinal and oblique waves scatter at other frequencies, up to 1282 cm⁻¹, and are left out of the lines, the total and the shares.", "The remaining notes are on the crystal's structure and ground state.", "The crystal's relaxation moved far from the starting structure.", "The crystal lies 10 meV per atom above another structure of this formula, a measured one (COD 9010367) in space group P3_121."]}, "run_times": {"this_property": ["r²SCAN DFPT Γ-point phonons, permittivity and Born charges with their ground state (12 atoms, 48 k-points, further k-points of its own for the field's response): 20 s on 16 vCPUs (AMD EPYC).", "r²SCAN DFPT Raman tensors and χ⁽²⁾ with their ground state (12 atoms, 24 k-points, 75-point k-mesh for the density and further k-points of its own for the field's response): 77 s on 16 vCPUs (Intel Xeon).", "Together these used 26 vCPU-minutes."]}}